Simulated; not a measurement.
{"film": "borosilicate glass with four B to 15 Si", "guest": "Pt", "method": "Plane-wave PAW DFT in our DFT code, at Γ, in fixed periodic cells with one added atom of the guest. Many starts were proposed by a learned potential, and r²SCAN found every structure here, with a cutoff of 330 eV, coarse grids and a held total spin. Energies are single points at those structures, with a free spin and the program's search for lower electronic states, in r²SCAN, r²SCAN+rVV10 and PBEsol at 570 eV, and in HSE06 and DD-PBE0 at 510 eV. (The cutoffs are smooth, and the program's warnings quote their upper ends, 10% higher.) Another method may prefer another site, spin or path than r²SCAN's. DD-PBE0 is PBE0 with 1/ε∞ of exact exchange, here 0.47. A full shell with a wide gap was tested for a magnetic state only in r²SCAN. There is no spin–orbit coupling, and no thermal or zero-point term. A cell's highest filled and lowest empty Kohn–Sham levels are given where they lie at the guest, shifted for its images, which can put them outside the gap.", "cells": "The film is modelled by 5 periodic cells, with no surface, which were chosen from 12 for a low energy and a wide gap. Each was built from chosen groups, with no dangling bond, by Wooten, Winer and Weaire's bond switching on our own rough springs, at a chosen 2.12 g/cm³, so its chemistry is assumed, and a deposited film has more defects. The learned potential PET-MAD-S 1.6 then relaxed each, with or without a brief anneal, and kept whichever of 40 or more local disturbances lowered it, and r²SCAN+rVV10 relaxed it to zero stress. This record uses 2 of them.", "check_against_measurements": "We found no measured energy of solution or charge level to check these against. Ten ions' bonds in silica, two silicate glasses and As₂Se₃ were a mean of 3.7% from those in X-ray absorption, and mostly too long, which missed our mark of 3%. The measured ions have compensating charges nearby, which these lack, and six are in a glass of another composition.", "known_errors": "Cells scatter by a median 0.14 eV, and in 10 trials another seed's first search moved the stablest energy by a mean of 0.15 eV (each about 6% of a typical one), and at worst by 0.65 eV. In cells four times as large, 9 energies at charge +1 moved by a mean of 0.02 eV (about 1%), 16 at +2 by 0.10 eV (2%), and 10 at higher charges by 0.25 eV (5%), and at worst by 0.53 eV. About a tenth of charged sites have a potential that is centred away from the guest, and can be further off. VASP's r²SCAN, at the same structures, differed from 21 energies of solution by a mean of 0.04 eV (1.5%). A search twice as hard found a site over 0.1 eV lower for 16 of 81 charges, and ended that much higher for 3. Real films have rarer and deeper sites, and other defects, than a few small cells do, and their density may differ.", "film_alone": {"atoms_in_a_cell": {"Si": 30, "B": 8, "O": 72}, "density_g_per_cm3": 2.11, "r²SCAN_permittivity_at_Γ_as_a_median_of_three_cells": {"static": 3.62, "optical": 2.11}, "gap_at_Γ_eV": {"r²SCAN": 6.36, "r²SCAN+rVV10": 6.22, "PBEsol": 5.68, "HSE06": 7.48, "DD-PBE0": 10.54}}, "definitions": "An energy of solution is that of moving one atom from its own crystal (fcc Pt, relaxed in each semilocal method on a dense mesh), or from the vacuum, to the lowest site found in a cell. Any electrons go to or from the middle of that method's gap. A real contact sets another Fermi level, and each eV higher adds the charge × 1 eV, so a negative energy needn't mean that the metal dissolves. A charge is the whole cell's, and needn't be the guest's oxidation state. Its images are corrected by Kumagai and Oba's scheme. Charges from −1 to +3 were tried. A learned potential relaxed over 100 starts in a cell, in its voids and its bonds, and at each charge r²SCAN relaxed the lowest few and some others. The guest replaces no atom, so a slow reaction with the film could end lower. A charge has values only if r²SCAN leaves no loose electron, hole or spin in the film in at least half of the cells, though the film's own bonds may take up or give a pair of electrons. A level under 0 or over the gap lies in a band. Two of the film's atoms count as bonded up to 0.33 Å over their covalent radii's sum, unless both are Si, Ge, B or P and they share two or more N, O or C neighbours. A bond is listed as broken or made only if their distance also changes by over 0.5 Å, and a metal's contacts with metals, Si or Ge aren't listed.", "stablest_charge_at_mid-gap": {"r²SCAN": "0", "r²SCAN+rVV10": "0", "PBEsol": "0", "HSE06": "0", "DD-PBE0": "+1"}, "its_mean_energy_of_solution_eV": {"from_its_crystal": {"r²SCAN": 3.43, "r²SCAN+rVV10": 3.48, "PBEsol": 3.6}, "from_the_free_atom": {"r²SCAN": -2.24, "r²SCAN+rVV10": -2.63, "PBEsol": -2.81, "HSE06": -1.56, "DD-PBE0": -1.39}}, "references'_moments_μB": {"the_free_atom": 2.0}, "mean_charge_levels_over_the_valence_edge_eV": {"r²SCAN": {"+2/+1": 0.56, "+1/0": 2.1, "0/−1": 4.68}, "r²SCAN+rVV10": {"+2/+1": 0.61, "+1/0": 2.07, "0/−1": 4.68}, "PBEsol": {"+2/+1": 0.72, "+1/0": 1.43, "0/−1": 4.38}, "HSE06": {"+2/+1": 1.31, "+1/0": 3.18, "0/−1": 5.72}, "DD-PBE0": {"+2/+1": 2.94, "+1/0": 5.43, "0/−1": 7.82}}, "methods_agree_on": {"the_stablest_charge": false, "the_sign_from_its_crystal": true, "the_sign_from_the_free_atom": true}, "by_charge": {"−1": {"mean_from_its_crystal_eV": {"r²SCAN": 4.93, "r²SCAN+rVV10": 5.05, "PBEsol": 5.14}, "mean_from_the_free_atom_eV": {"r²SCAN": -0.74, "r²SCAN+rVV10": -1.06, "PBEsol": -1.27, "HSE06": 0.41, "DD-PBE0": 1.32}, "r²SCAN_lowest_sites": {"cell 1": {"from_its_crystal_eV": 4.93, "charge_correction_in_that_eV": 0.46, "film's_bonds_changed": "none", "neighbours_Å": "B 2.11, B 2.14", "guest's_Bader_charge_e": -0.36, "cell's_moment_μB": 1.0, "guest's_Hirshfeld_moment_μB": 0.75, "highest_filled_level": {"over_the_film's_valence_edge_eV": 3.63, "share_on_the_guest": 0.55}, "lowest_empty_level": {"over_the_film's_valence_edge_eV": 4.82, "share_on_the_guest": 0.71}, "atoms_within_3.6_Å_of_the_guest_xyz": "B -1.62 -1.36 0.10; B -0.14 2.08 0.50; O 1.23 2.25 0.02; O -2.21 -1.01 -1.17; O -1.07 -2.72 0.11; O -1.13 2.68 -0.35; O -2.50 -1.11 1.19; O -0.30 2.32 1.89; O 2.57 -1.25 1.50; O 0.74 -2.64 -1.88; Si 0.28 -3.33 -0.47; O 1.51 -3.14 0.55"}, "cell 2": {"from_its_crystal_eV": 4.93, "charge_correction_in_that_eV": 0.42, "film's_bonds_changed": {"broken": {"Si–O": 1}, "made": {"B–O": 1}}, "neighbours_Å": "O 2.19, Si 2.24, B 2.32", "guest's_Bader_charge_e": -0.61, "cell's_moment_μB": 1.0, "guest's_Hirshfeld_moment_μB": 0.7, "highest_filled_level": {"over_the_film's_valence_edge_eV": 3.1, "share_on_the_guest": 0.87}, "lowest_empty_level": {"over_the_film's_valence_edge_eV": 4.52, "share_on_the_guest": 0.65}, "atoms_within_3.6_Å_of_the_guest_xyz": "O 2.04 0.62 0.49; Si -1.24 -1.21 1.41; B 1.44 0.44 1.76; O 0.88 -0.45 -2.86; O 0.97 1.48 2.54; O -2.76 -1.33 0.79; O 1.91 -0.71 2.43; O -0.74 -2.74 1.61; O 1.68 2.78 -0.35; B 2.74 1.87 -0.01; O 2.67 -1.55 -1.33; O -1.42 -0.73 2.97; O -1.10 2.95 1.73"}}}, "0": {"mean_from_its_crystal_eV": {"r²SCAN": 3.43, "r²SCAN+rVV10": 3.48, "PBEsol": 3.6}, "mean_from_the_free_atom_eV": {"r²SCAN": -2.24, "r²SCAN+rVV10": -2.63, "PBEsol": -2.81, "HSE06": -1.56, "DD-PBE0": -1.23}, "r²SCAN_lowest_sites": {"cell 1": {"from_its_crystal_eV": 3.42, "film's_bonds_changed": "none", "neighbours_Å": "O 2.03, O 2.11, B 2.22", "guest's_Bader_charge_e": 0.0, "cell's_moment_μB": 0, "highest_filled_level": {"over_the_film's_valence_edge_eV": 2.34, "share_on_the_guest": 0.88}, "lowest_empty_level": {"over_the_film's_valence_edge_eV": 6.01, "share_on_the_guest": 0.28}, "atoms_within_3.6_Å_of_the_guest_xyz": "O -0.23 -0.96 1.77; O 0.18 1.00 -1.85; B 1.22 -0.89 1.63; Si 0.10 -0.16 -3.05; O 1.90 0.01 2.42; O 1.82 -2.11 1.34; Si -1.14 -2.35 1.67; O -2.91 -0.69 -0.86; Si 0.03 2.66 -1.74; O 1.16 -1.33 -2.75; B -0.46 -3.21 -0.86; O -0.61 -3.33 0.50; O 1.09 3.19 -0.69; O -1.44 -0.65 -3.08; Si -2.38 -1.55 -2.11; O -2.67 -1.90 1.48"}, "cell 2": {"from_its_crystal_eV": 3.43, "film's_bonds_changed": "none", "neighbours_Å": "O 2.04, O 2.05, B 2.10", "guest's_Bader_charge_e": -0.01, "cell's_moment_μB": 0, "highest_filled_level": {"over_the_film's_valence_edge_eV": 2.52, "share_on_the_guest": 0.86}, "atoms_within_3.6_Å_of_the_guest_xyz": "O -0.50 -1.84 0.71; O 0.15 1.82 -0.93; B -1.37 -1.53 -0.43; O -2.70 -1.17 -0.19; O -1.14 -2.31 -1.55; B -0.60 -2.12 2.06; Si -1.37 2.28 -1.52; O -2.36 1.03 -1.76; O -0.11 -1.21 2.94; Si 1.61 2.49 -1.41; Si -3.30 0.25 -0.64; O 2.87 1.67 -0.89; O -1.54 2.37 2.03"}}}, "+1": {"mean_from_its_crystal_eV": {"r²SCAN": 4.5, "r²SCAN+rVV10": 4.52, "PBEsol": 5.01}, "mean_from_the_free_atom_eV": {"r²SCAN": -1.17, "r²SCAN+rVV10": -1.59, "PBEsol": -1.41, "HSE06": -1.0, "DD-PBE0": -1.39}, "r²SCAN_lowest_sites": {"cell 1": {"from_its_crystal_eV": 4.54, "charge_correction_in_that_eV": 0.38, "film's_bonds_changed": "none", "neighbours_Å": "O 2.02, O 2.06, O 2.47", "guest's_Bader_charge_e": 0.56, "cell's_moment_μB": 1.0, "guest's_Hirshfeld_moment_μB": 0.85, "highest_filled_level": {"over_the_film's_valence_edge_eV": 0.65, "share_on_the_guest": 0.9}, "lowest_empty_level": {"over_the_film's_valence_edge_eV": 1.96, "share_on_the_guest": 0.8}, "atoms_within_3.6_Å_of_the_guest_xyz": "O -0.80 1.69 -0.77; O 0.87 -1.69 0.80; O 1.30 0.53 2.04; Si 1.72 -1.06 2.08; B -2.04 2.09 -0.18; B 0.73 -3.02 0.31; O -2.15 2.06 1.16; Si -0.13 2.47 -2.11; O 1.45 2.18 -2.15; O -0.50 -3.38 -0.06; O 2.99 0.06 -1.83"}, "cell 2": {"from_its_crystal_eV": 4.47, "charge_correction_in_that_eV": 0.4, "film's_bonds_changed": "none", "neighbours_Å": "O 2.05, O 2.08, O 2.51", "guest's_Bader_charge_e": 0.58, "cell's_moment_μB": 1.0, "guest's_Hirshfeld_moment_μB": 0.87, "highest_filled_level": {"over_the_film's_valence_edge_eV": 0.55, "share_on_the_guest": 0.91}, "lowest_empty_level": {"over_the_film's_valence_edge_eV": 1.92, "share_on_the_guest": 0.82}, "atoms_within_3.6_Å_of_the_guest_xyz": "O -0.60 0.13 1.95; O 0.57 -0.11 -1.99; O 2.29 -0.96 -0.39; B 0.51 0.53 2.77; Si 2.15 -0.70 -2.01; Si -1.75 -0.93 2.55; O 1.51 -0.37 2.85; Si -0.27 0.18 -3.41; O -1.82 0.02 -3.05; O -3.06 -0.73 1.66"}}}, "+2": {"mean_from_its_crystal_eV": {"r²SCAN": 7.12, "r²SCAN+rVV10": 7.02, "PBEsol": 7.13}, "mean_from_the_free_atom_eV": {"r²SCAN": 1.46, "r²SCAN+rVV10": 0.91, "PBEsol": 0.72, "HSE06": 1.43, "DD-PBE0": 0.94}, "r²SCAN_lowest_sites": {"cell 1": {"from_its_crystal_eV": 7.16, "charge_correction_in_that_eV": 1.66, "film's_bonds_changed": "none", "neighbours_Å": "O 2.04, O 2.05, O 2.08, O 2.23", "guest's_Bader_charge_e": 0.97, "cell's_moment_μB": 0, "lowest_empty_level": {"over_the_film's_valence_edge_eV": 0.55, "share_on_the_guest": 0.6}, "atoms_within_3.6_Å_of_the_guest_xyz": "O 1.97 0.49 -0.19; O -1.94 -0.63 0.18; O -0.18 0.61 1.98; O 0.50 -0.13 -2.17; Si 2.00 0.52 -1.88; Si -1.00 2.13 1.78; Si -2.03 -2.34 0.25; O -0.04 3.00 0.85; Si -3.05 0.67 0.10; B 0.89 0.44 2.99; O -2.39 1.77 1.07; Si 2.83 1.01 1.21; O 2.12 0.22 2.45; O -1.02 -2.84 1.38; O -1.53 -2.86 -1.18; O -2.99 1.17 -1.41"}, "cell 2": {"from_its_crystal_eV": 7.09, "charge_correction_in_that_eV": 1.64, "film's_bonds_changed": "none", "neighbours_Å": "O 2.06, O 2.08, O 2.09, O 2.12", "guest's_Bader_charge_e": 0.98, "cell's_moment_μB": 0, "lowest_empty_level": {"over_the_film's_valence_edge_eV": 0.65, "share_on_the_guest": 0.6}, "atoms_within_3.6_Å_of_the_guest_xyz": "O -1.19 0.51 -1.60; O -1.35 1.45 0.62; O 1.32 0.17 1.61; O 0.88 -1.75 -0.81; Si -1.63 2.00 -0.91; Si 1.06 -2.99 0.39; Si 1.03 1.49 2.67; Si 2.67 -0.90 1.65; Si -0.74 0.34 -3.23; Si 0.65 -2.25 -2.45; O -0.56 3.12 -1.21; O 1.92 -2.32 1.57; O -0.54 1.48 3.03; O -0.11 -1.11 -3.26; Si -1.77 2.05 2.17; O -0.40 -3.38 0.90"}}}}, "charges_with_no_value": {"+3": "In r²SCAN a hole lies in the film, or in a new bond between its anions, in most or all of the cells."}, "run_times": ["the guest's starting places, by geometry alone, 2 runs: 10 to 11 s each on 4 vCPUs (AMD EPYC 9755).", "relaxations with a learned potential, and not DFT, 20 runs (111 atoms): 5 to 30 s each on one shared H100.", "relaxations at each charge, in r²SCAN at the searches' cutoff, in our DFT code, 2 runs (111 atoms): 243 to 310 s each on one H100.", "single points in r²SCAN, then r²SCAN+rVV10, then PBEsol, with the search for lower states, in our DFT code, 10 runs (110 to 111 atoms): 58 to 375 s each on 8 vCPUs (AMD EPYC, AMD EPYC 9755).", "single points in HSE06, then DD-PBE0, with the search for lower states, in our DFT code, 2 runs (110 atoms): 16 to 19 s each on one H200.", "single points in HSE06, then DD-PBE0, with the search for lower states, in our DFT code, 8 runs (111 atoms): 29 to 47 s each on one H100.", "relaxations of the film with the guest taken out, in r²SCAN at the searches' cutoff, in our DFT code, 2 runs (110 atoms): 458 to 692 s each on 4 vCPUs (AMD EPYC 9755).", "single points in r²SCAN, with the search for lower states, in our DFT code (110 atoms): 59 s on 8 vCPUs (AMD EPYC 9755).", "the free atom in r²SCAN, in our DFT code (1 atoms): 597 s on 8 vCPUs (Intel Xeon).", "the free atom in r²SCAN+rVV10, in our DFT code (1 atoms): 1,055 s on 8 vCPUs (Intel Xeon).", "the free atom in PBEsol, in our DFT code (1 atoms): 42 s on 8 vCPUs (AMD EPYC).", "the free atom in HSE06, in our DFT code (1 atoms): 280 s on 8 vCPUs (Intel Xeon).", "the free atom in DD-PBE0, in our DFT code (1 atoms): 284 s on 8 vCPUs (AMD EPYC 9755).", "the guest's own crystal, relaxed in r²SCAN, in our DFT code (1 atoms): 18 s on 8 vCPUs (Intel Xeon).", "the guest's own crystal, relaxed in r²SCAN+rVV10, in our DFT code (1 atoms): 19 s on 8 vCPUs (Intel Xeon).", "the guest's own crystal, relaxed in PBEsol, in our DFT code (1 atoms): 13 s on 8 vCPUs (Intel Xeon)."]}